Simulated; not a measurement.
{"formula": "Tb2PtAl6Si4", "space_group": "R-3m", "property": "orbital make-up of the electronic states", "method": {"name": "r²SCAN, with Löwdin's projections of the states", "program": "our DFT code", "known_error": "In our tests on 61 crystals, our DFT code and VASP agreed within 0.05 eV on a centre and 1 point on a share nine times in ten, but another choice of orbitals often changes a share by 10 to 60% of itself, and typically moves a centre by 0.1 eV, or by 0.3 for an early metal's d and 0.7 for a metal's p."}, "notes": ["Our DFT code projects the states on free atoms' orbitals, made orthogonal by Löwdin's method, and our own script averages over energy, so counts and shares are approximate.", "A shell's centre is the mean energy of the middle 80% of its filled states, over all its element's atoms, and its marks are the means around their 10% and 90% points. Its count includes its share of the bonds, so a formally empty shell has one too.", "Energies are from the Fermi level, and states are counted down to −12 eV, or −17 for Tb 5d, Al 3p and Si 3p. A shell may have gaps between its marks, so its centre is a mean and needn't be a level. Weight in a distant band can pull a mark far out, and the centre too.", "Densities of states are of both spins, and are converged to about 5%, except beside narrow peaks and in dips. Those at the Fermi level are averaged over about 0.1 eV, so beside a steep edge they take in its tail.", "The rest of the states lies in shells that aren't named, such as most elements' outer s, or in no orbital, as between the atoms. Most metals' empty p shells aren't projected on, so their neighbours' counts and shares take in part of that weight.", "The d shell of Tb is wide enough to take in part of the neighbours' states, so its weight in the filled states and at the Fermi level can be too high.", "These states are calculated without spin–orbit coupling, which would split Pt 5d.", "The remaining notes are on the crystal's structure and ground state.", "Tb is calculated as trivalent, with its 4f electrons held in the core, so their moment and levels are left out. Its PAW file is pslibrary's, regenerated with an added f projector that was set by agreement with VASP.", "The ground state's values with spin–orbit coupling are our DFT code's without it, plus the changes that VASP finds in r²SCAN, since our DFT code can't add it with our PAW files that hold 4f electrons in the core."], "structure": {"cell": {"a": 4.15, "c": 50.931}, "sites": [["Tb", "6c", 0, 0, 0.4336], ["Pt", "3a", 0, 0, 0], ["Al", "6c", 0, 0, 0.0496], ["Al", "6c", 0, 0, 0.1848], ["Al", "6c", 0, 0, 0.3183], ["Si", "6c", 0, 0, 0.1352], ["Si", "6c", 0, 0, 0.2665]], "relaxed_in": "r²SCAN", "starting_structure": "a measured one from the Crystallography Open Database"}, "values": {"filled_shells": {"Tb 5d": {"electrons_per_atom": 2.2, "centre_eV": -2.99, "lower_mark_eV": -7.5, "upper_mark_eV": -0.7}, "Pt 5d": {"electrons_per_atom": 9.0, "centre_eV": -4.82, "lower_mark_eV": -6.2, "upper_mark_eV": -3.1}, "Al 3p": {"electrons_per_atom": 2.0, "centre_eV": -4.54, "lower_mark_eV": -9.3, "upper_mark_eV": -1.2}, "Si 3p": {"electrons_per_atom": 3.2, "centre_eV": -3.3, "lower_mark_eV": -6.2, "upper_mark_eV": -1.4}}, "states_at_the_fermi_level_per_eV_per_atom": 0.21, "mean_states_per_eV_per_atom_in_ranges_from_the_fermi_level": {"−1.5 to 0 eV": 0.24, "−0.3 to 0 eV": 0.22, "0 to 0.3 eV": 0.23, "0 to 1.5 eV": 0.35}, "shares_at_the_fermi_level_percent": {"Tb 5d": 30, "Al 3p": 29, "Si 3p": 18, "Pt 5d": 3, "the rest": 21}, "states_at_the_fermi_level_per_eV_per_atom_of_its_element": {"Tb 5d": 0.41, "Pt 5d": 0.077, "Al 3p": 0.13, "Si 3p": 0.12}}, "ground_state": {"method": "r²SCAN", "program": "our DFT code", "energy_above_hull_meV_per_atom": 0, "magnetic_order_without_4f_moments": "none"}, "notes_on_the_results": {"notes": ["Within 1.5 eV of the Fermi level the density of states, per eV and atom and averaged over about 0.1 eV, is highest (0.52) at +1.45 eV. Within 1.5 eV of the Fermi level it is lowest (0.20) at −0.40 eV."]}, "run_times": {"this_property": ["Our DFT code, r²SCAN single point with density of states (13 atoms, 10×10×10 k-mesh, 18×18×18 k-mesh for the density of states): 54 s on 16 vCPUs (AMD EPYC)."]}}